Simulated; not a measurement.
{"formula": "ScAu8Zn4", "space_group": "I4/mmm", "property": "Mössbauer parameters", "of": {"nucleus": "197Au"}, "method": {"name": "r²SCAN", "program": "dft", "known_error": "Those of linear gold(I) were 11 to 38% too small, and those of square-planar gold(III) up to 1.9 mm/s off, most of all where the measured one is near zero."}, "notes": ["Spin–orbit coupling is left out, which can move the gradients at and beside Au. In our tests it moved some heavy elements' by next to nothing, and Bi's in Bi₂Se₃ by over half.", "The line was fitted to shifts from −1.47 to +2.45 mm/s, so one outside that range may be further off."], "caution": "Some of these results are doubtful; see the notes after them.", "values": {"sites": {"Au1": {"isomer_shift_mm_per_s": null, "quadrupole_splitting_mm_per_s": 1.65, "Vzz_1e21_V_per_m2": 15.4, "asymmetry": 0.26, "Vzz_axis": "at right angles to c (towards a neighbouring Sc)"}, "Au2": {"isomer_shift_mm_per_s": null, "quadrupole_splitting_mm_per_s": 0.96, "Vzz_1e21_V_per_m2": 8.63, "asymmetry": 0.58, "Vzz_axis": "at right angles to c"}}}, "structure": {"cell": {"a": 9.07, "c": 5.444}, "sites": [["Sc", "2a", 0, 0, 0], ["Au", "8i", 0.317, 0, 0], ["Au", "8j", 0.2797, 0.5, 0], ["Zn", "8f", 0.25, 0.25, 0.25]], "relaxed_in": "r²SCAN", "starting_structure": "a guess, made by putting other elements into a known structure and scaling its cell"}, "ground_state": {"method": "r²SCAN", "program": "dft", "energy_above_hull_meV_per_atom": 56, "magnetic_order": "none"}, "notes_on_the_results": {"notes": ["The parameters are for atoms at rest. Velocities are for the γ ray of 77.3 keV. The splitting has the sign of eQVzz, for the ground level's tabulated quadrupole moment Q of +547 mb (Stone, IAEA, INDC(NDS)-0833, 2021). A site's number counts its element's sites in the structure's order.", "At Au1 the isomer shift comes out as +2.49 mm/s.", "At Au2 the isomer shift comes out as +1.63 mm/s.", "At Au2, a coarser mesh of k-points changes the quadrupole splitting by 0.06 mm/s.", "By Löwdin's projections in the DFT code, Au1's d orbitals hold 9.77 electrons, and dxy + dx²−y² − (dxz + dyz)/2 − dz² is +0.01, with z along the axis of Vzz; Au2's d orbitals hold 9.76 electrons, and dxy + dx²−y² − (dxz + dyz)/2 − dz² is −0.03, with z along the axis of Vzz. These counts move charge from anions to cations, so they compare only between sites with like neighbours, and to about 0.03 electron. A positive imbalance makes Vzz more positive, but uneven p orbitals, which aren't counted, often outweigh it.", "The isomer shift is against a source in Pt, from the density at the nucleus by a straight line that is fitted to the measured shifts of 12 sites. It misses those by nearly a fifth of their range, so the shift isn't given as a value."]}, "run_times": {"this_property": ["r²SCAN single point with electric field gradients (13 atoms, 864 k-points): 43 s on 4 vCPUs (Intel Xeon).", "r²SCAN single point with electric field gradients on a coarser k-mesh as a check (13 atoms, 384 k-points): 45 s on 4 vCPUs (Intel Xeon).", "r²SCAN single point (13 atoms, 384 k-points): 39 s on 4 vCPUs (Intel Xeon).", "Together these used 8.5 vCPU-minutes."]}}